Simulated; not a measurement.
{"formula": "BaPdV2O8", "space_group": "P-3", "property": "lattice thermal conductivity", "of": {"temperature_K": 300}, "method": {"name": "the phonons' Boltzmann equation with three-phonon, four-phonon and isotope scattering, and wave-like tunnelling between branches, on forces from r²SCAN", "program": "The DFT code, phono3py 4.13 and FourPhonon 1.3, with our own scripts for the force constants", "known_error": "In our test of r²SCAN near 300 K on 44 crystals that are bonded in three dimensions, it lay typically 13% above single crystals' measured values and 50% above polycrystals', and one in ten was off by a factor of 2."}, "notes": ["The crystal is taken as perfectly ordered, and any mixing of its elements on one kind of site, as in a solid solution, would usually lower the conductivity, and greatly if their masses differ widely.", "The conductivity is a mean over directions, for the perfect lattice as it is at 0 K, whether or not that survives to this temperature.", "The force constants were fitted to the forces in 118 randomly displaced supercells, with Born charges found by perturbation theory with r²SCAN.", "The strongest bonds set the cubic forces' share, which says little of a loosely held atom.", "The carriers' medians are weighted by the heat that each mode carries, and that of the free path needn't be the product of the other two. These medians follow whichever modes still carry the heat, so more scattering can raise them.", "Branches are counted from the lowest at each wavevector.", "The phonons' mesh has 847 wavevectors, and a listed mode's share of the heat is that of all its equivalent wavevectors together. The modes nearest Γ also stand for the longer waves that the mesh misses, so their shares, and those of the lowest frequencies, depend on the mesh.", "Tunnelling between branches is in the conductivity, and is left out of the shares of the heat and of the medians.", "An element's sites are numbered in the order in which the structure lists them.", "Wavevectors q are in the reciprocal axes of the conventional cell.", "The remaining notes are on the crystal's structure and ground state.", "In our tests on thirteen oxides of pentavalent V, the gap in r²SCAN was from 13% narrower than the measured one to 30% wider, and more often wider."], "values": {"conductivity_W_per_m_K": 2.6, "conductivity_by_axis_W_per_m_K": {"a": 2.8, "b": 2.8, "c": 2.0}, "isotopically_pure_conductivity_W_per_m_K": 2.6, "conductivity_in_100_nm_grains_W_per_m_K": 2.0, "conductivity_by_axis_within_one_100_nm_grain_W_per_m_K": {"a": 2.3, "b": 2.3, "c": 1.6}, "frequency_below_which_heat_is_carried_in_100_nm_grains_cm-1": {"50%": 79, "90%": 419}, "percent_of_heat_by_the_lowest_three_branches_in_100_nm_grains": 49, "lattice_thermal_diffusivity_mm2_per_s": 1.2, "isochoric_heat_capacity_MJ_per_m3_K": 2.14, "heat_carriers": {"median_free_path_nm": 10, "median_speed_km_per_s": 2.3, "median_lifetime_ps": 4.8, "percent_of_heat_capacity_that_carries_half_the_heat": 1.3}, "frequency_below_which_heat_is_carried_cm-1": {"50%": 54, "90%": 360}, "percent_of_heat_by_frequency_cm-1": {"0 to 100": 66, "100 to 200": 11, "200 to 300": 9, "300 to 400": 5, "400 to 500": 3, "500 to 600": 1, "over 600": 5}, "percent_of_heat_by_branch": {"1": 23, "2": 17, "3": 20, "4": 4, "5": 4, "6": 2, "7 to 36": 30}, "modes_that_carry_the_most_heat": [{"branch": 1, "at": "q = (1/11, 0, 0)", "equivalent_wavevectors": 6, "frequency_cm-1": 18, "speed_km_per_s": 2.6, "lifetime_ps": 75, "percent_of_heat": 7.2}, {"branch": 3, "at": "q = (1/11, 0, 0)", "equivalent_wavevectors": 6, "frequency_cm-1": 28, "speed_km_per_s": 4.1, "lifetime_ps": 29, "percent_of_heat": 6.7}, {"branch": 2, "at": "q = (1/11, 0, 0)", "equivalent_wavevectors": 6, "frequency_cm-1": 20, "speed_km_per_s": 3.1, "lifetime_ps": 24, "percent_of_heat": 3.1}, {"branch": 2, "at": "q = (0, 1/11, 1/7)", "equivalent_wavevectors": 6, "frequency_cm-1": 29, "speed_km_per_s": 2.8, "lifetime_ps": 22, "percent_of_heat": 2.1}, {"branch": 1, "at": "q = (0, 1/11, 1/7)", "equivalent_wavevectors": 6, "frequency_cm-1": 21, "speed_km_per_s": 2.2, "lifetime_ps": 34, "percent_of_heat": 2.0}, {"branch": 1, "at": "q = (1/11, 0, 1/7)", "equivalent_wavevectors": 6, "frequency_cm-1": 21, "speed_km_per_s": 2.3, "lifetime_ps": 33, "percent_of_heat": 2.0}, {"branch": 3, "at": "q = (1/11, 0, 1/7)", "equivalent_wavevectors": 6, "frequency_cm-1": 44, "speed_km_per_s": 4.3, "lifetime_ps": 8.7, "percent_of_heat": 1.9}, {"branch": 3, "at": "q = (0, 1/11, 1/7)", "equivalent_wavevectors": 6, "frequency_cm-1": 41, "speed_km_per_s": 4.2, "lifetime_ps": 8.3, "percent_of_heat": 1.7}], "heat_capacity_weighted_anharmonic_linewidth_percent_of_frequency": 2.6, "cubic_forces_at_classical_thermal_displacements_percent_of_harmonic": 15, "four_phonon_percent_of_heat_carrying_phonons_scattering": 11, "tunnelling_percent_of_conductivity": 11}, "structure": {"cell": {"a": 5.148, "c": 7.414}, "sites": [["Ba", "1a", 0, 0, 0], ["Pd", "1b", 0, 0, 0.5], ["V", "2d", "1/3", "2/3", 0.2785], ["O", "2d", "1/3", "2/3", 0.0553], ["O", "6g", 0.0368, 0.3176, 0.3366]], "relaxed_in": "r²SCAN", "starting_structure": "a calculated one from the Alexandria database"}, "ground_state": {"method": "r²SCAN", "program": "dft", "energy_above_hull_meV_per_atom": 23, "magnetic_order": "none"}, "notes_on_the_results": {"notes": ["The conductivity would be 12% higher without four-phonon scattering, and unchanged in the relaxation-time approximation.", "Our own correction for the longest sound waves, which phono3py's mesh samples poorly, gives 12% of the conductivity.", "The grains' walls are taken to scatter every phonon. The conductivity in grains includes 0.29 W/(m K) of tunnelling, which was calculated again with the walls' scattering added to the modes' widths. The values by axis within one grain include tunnelling.", "Tunnelling isn't calculated again for the mean values without four-phonon scattering and with one isotope of each element, but is held at 0.29 W/(m K).", "By the fitted force constants, the lowest optical mode at Γ is 80 cm⁻¹, moving the atoms mostly perpendicular to c, with 71% of its kinetic energy on Ba, 11% on O and 11% on Pd; and the lowest mode of the waves that double the cell, at A, is 55 cm⁻¹, moving the atoms mostly perpendicular to c, with 79% of its kinetic energy on Ba and 15% on O (13% on O2). A mode can be low because its atoms are heavy, so these shares needn't show which atom is held most loosely.", "A separate calculation of its harmonic spectrum, by frozen waves, found no imaginary mode at its own wavevectors."]}, "run_times": {"this_property": ["Drawing of randomly displaced supercells: 1 s on 4 vCPUs (Intel Xeon).", "r²SCAN single point, 74 runs: from 10 s (36 atoms, 2×2×2 k-mesh) to 31 s (48 atoms, 2×2×2 k-mesh) on 4 vCPUs (AMD EPYC), summing to 25 min.", "r²SCAN single point, 48 runs (60 atoms): from 8 s (6 k-points) to 13 s (2×2×2 k-mesh) on 16 vCPUs (AMD EPYC), summing to 8.3 min.", "r²SCAN DFPT permittivity and Born charges with their ground state (12 atoms, 81 k-points, further k-points of its own for the field's response): 10 s on 16 vCPUs (AMD EPYC).", "phono3py and FourPhonon, phonon Boltzmann transport with three-phonon scattering and randomly sampled four-phonon processes, after a fit of force constants to given forces (12 atoms, 847 three-phonon q-points): 5.2 min on 16 vCPUs (AMD EPYC).", "Together these used 5.3 vCPU-hours."]}}